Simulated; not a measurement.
{"formula": "Fe3TiSn2(PO4)6", "space_group": "R3", "property": "band gap and magnetic moments under pressure", "method": {"name": "r²SCAN+U (U = 2.5 eV on Fe and 1.4 eV on Ti), from cells of slightly less and more volume with the shape and atoms relaxed, at 0 K", "program": "dft", "known_error": "In our tests of r²SCAN on nine mostly stiff crystals without moments, the gap's dE/d ln V was on average 1.0 eV from the measured one and its dE/dP 7 meV per GPa, though a soft crystal's error per GPa can be many times that, and those tests say nothing of a magnet's slopes."}, "notes": ["The slopes leave out spin–orbit coupling, which can change them.", "The remaining notes are on the crystal's structure and ground state.", "In our tests on oxides, the gap in r²SCAN with a U missed measured ones by 0.5 eV on average, and was about as often too wide as too narrow.", "r²SCAN+U can choose the wrong magnetic order, or give one to a crystal that really has none."], "values": {"gap_slope_with_pressure_meV_per_GPa": null, "gap_slope_with_log_volume_eV": null, "least_direct_gap_slope_with_log_volume_eV": null, "log_moment_slope_with_log_volume": null, "hydrostatic_bulk_modulus_GPa": null}, "structure": {"cell": {"a": 8.529, "c": 22.103}, "sites": [["Fe", "3a", 0, 0, 0], ["Fe", "3a", 0, 0, 0.197], ["Fe", "3a", 0, 0, 0.4968], ["Ti", "3a", 0, 0, 0.7015], ["Sn", "3a", 0, 0, 0.3489], ["Sn", "3a", 0, 0, 0.8607], ["P", "9b", 0.0449, 0.3756, 0.2642], ["P", "9b", 0.04, 0.662, 0.7617], ["O", "9b", -0.0006, 0.1989, 0.5385], ["O", "9b", 0.0524, 0.8351, 0.0404], ["O", "9b", 0.045, 0.8433, 0.7535], ["O", "9b", 0.0052, 0.1769, 0.2659], ["O", "9b", 0.1371, 0.6733, 0.8208], ["O", "9b", 0.1613, 0.4672, 0.3195], ["O", "9b", 0.1789, 0.4699, 0.6013], ["O", "9b", 0.1561, 0.6597, 0.0965]], "relaxed_in": "r²SCAN+U (U = 2.5 eV on Fe and 1.4 eV on Ti)", "starting_structure": "a calculated one from the Materials Project"}, "ground_state": {"method": "r²SCAN+U", "program": "dft", "energy_above_hull_meV_per_atom": 79, "band_gap_eV": 0.61, "band_gap_with_spin_orbit_eV": 0.61, "magnetic_order": "antiferromagnetic"}, "notes_on_the_results": {"notes": ["Under pressure the structure rearranges, with atoms moving by up to 0.13 Å, so the numbers that follow may be far off, and don't count as results. With 2% less and more volume (steps of 0.02 in ln V), and the shape and atoms relaxed, in the same magnetic order, the pressure changes by +0.91 and −1.64 GPa, which is a bulk modulus of 63.7 GPa. Each 1% of volume changes a by 0.49% and c by 0.02%. The r²SCAN+U gap changes by −5 meV when squeezed and by +4 meV when stretched, so dE/d ln V is 0.21 eV and dE/dP is −3.3 meV per GPa. The gap stays direct, so the least direct gap has nearly the same slope. The integral of the spin density's size, which is 0.44 μB per atom, changes by +0.02% when squeezed and by −0.02% when stretched, so d ln m/d ln V is −0.01."]}, "run_times": {"this_property": ["r²SCAN+U relaxation in a fixed cell, 7 runs (72 atoms, 49 k-points, spin-polarised): from 79 s (5 steps) to 5.7 min (7 steps) on 16 vCPUs, summing to 18 min.", "r²SCAN+U single point with band energies, 3 runs (72 atoms, 49 k-points, bands at 30 k-points, spin-polarised): 87 to 91 s each on 16 vCPUs (AMD EPYC), summing to 4.4 min.", "Together these used 6.1 vCPU-hours."]}}